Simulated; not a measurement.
{"material": "amorphous Si₃₆La₁₄Te₅₀ oxide", "nominal_atomic_percent": {"La": 4.78, "O": 65.87, "Si": 12.29, "Te": 17.06}, "how_its_cells_were_made": "The learned potential PET-MAD-S 1.6 cooled 6 melts of about 99 atoms (starting temperature 3400 to 4100 K) at 74 to 89 K/ps, with its pressure corrected to DFT's, to 45% of their starting temperature, and then to 300 K in a few ps. VASP, in r²SCAN+rVV10 without spin, then relaxed each glass's atoms and volume at 0 K. Springs kept the hot anions from pairing. So fast a quench leaves more disorder than a real glass has, and the composition may really crystallise or unmix.", "cell": "Number 5 of 6. One cell's values scatter about the glass's.", "atoms_in_the_cell": {"La": 6, "O": 67, "Si": 12, "Te": 17}, "structure": {"method": "A learned potential's quench, last relaxed in r²SCAN+rVV10 by our DFT code.", "cubic_cell_side_angstrom": 11.597, "positions_angstrom": {"La": [[5.19, 3.0, 4.28], [11.3, 6.09, 11.14], [8.92, 6.81, 6.46], [10.35, 10.57, 7.34], [8.35, 2.71, 6.75], [4.45, 10.85, 4.33]], "O": [[0.48, 0.45, 3.07], [6.14, 3.92, 6.39], [1.62, 7.79, 0.55], [8.76, 4.71, 5.2], [2.75, 10.47, 2.8], [10.61, 5.23, 3.41], [9.36, 4.96, 11.29], [6.08, 6.09, 10.78], [0.24, 10.89, 5.56], [1.04, 4.23, 10.81], [0.15, 1.47, 8.22], [5.92, 4.37, 2.52], [1.65, 3.94, 8.09], [3.84, 11.46, 0.45], [2.81, 7.33, 2.98], [5.67, 10.04, 2.22], [9.37, 7.27, 2.25], [3.82, 2.55, 7.87], [1.34, 9.21, 7.68], [10.62, 8.09, 7.72], [0.2, 7.5, 2.7], [9.87, 10.4, 3.5], [8.6, 3.83, 2.57], [2.86, 1.38, 3.86], [4.47, 6.34, 1.31], [7.19, 10.94, 4.57], [7.79, 6.56, 8.66], [8.55, 9.59, 0.69], [9.26, 0.58, 5.74], [3.62, 5.13, 10.73], [1.06, 7.54, 9.7], [2.45, 3.21, 5.59], [7.26, 3.37, 0.26], [8.52, 3.42, 9.14], [1.54, 1.53, 10.55], [8.37, 9.28, 6.49], [6.87, 7.61, 1.28], [11.03, 8.89, 11.23], [4.05, 7.75, 10.67], [1.1, 3.31, 3.15], [11.2, 5.67, 8.68], [5.89, 8.93, 5.35], [6.21, 8.66, 9.59], [3.37, 4.77, 3.17], [3.74, 5.0, 6.84], [5.21, 1.09, 2.63], [7.33, 2.1, 4.63], [8.85, 0.64, 8.21], [4.97, 6.69, 4.07], [1.0, 10.57, 0.82], [6.33, 6.52, 6.33], [1.42, 5.5, 1.64], [6.32, 10.89, 7.09], [10.64, 3.64, 6.84], [0.15, 10.92, 9.79], [2.75, 3.23, 1.09], [4.54, 7.07, 8.13], [8.04, 1.05, 10.8], [6.39, 1.64, 8.37], [10.39, 7.51, 4.84], [2.25, 11.53, 8.48], [4.92, 1.2, 5.78], [3.33, 10.47, 6.32], [9.02, 10.1, 9.73], [7.54, 7.27, 4.18], [10.06, 2.58, 4.2], [3.8, 9.52, 8.76]], "Si": [[4.64, 8.23, 9.21], [10.48, 6.85, 3.4], [2.67, 10.13, 7.72], [7.07, 10.04, 5.93], [4.52, 6.33, 11.3], [2.89, 3.61, 7.08], [1.56, 7.12, 2.0], [2.13, 4.17, 2.26], [6.14, 7.36, 4.95], [9.53, 4.08, 3.93], [4.04, 6.26, 2.85], [1.04, 0.64, 9.3]], "Te": [[0.09, 10.25, 3.82], [11.37, 3.59, 8.5], [8.59, 0.8, 4.03], [4.82, 0.8, 7.58], [9.89, 10.51, 11.35], [5.61, 11.56, 1.18], [2.66, 3.35, 10.74], [7.91, 8.58, 2.41], [1.32, 9.34, 10.9], [1.23, 1.99, 4.55], [5.5, 5.28, 7.6], [8.93, 3.06, 10.9], [7.45, 0.08, 9.28], [7.4, 4.87, 1.53], [7.46, 7.37, 10.28], [2.2, 0.26, 1.69], [0.69, 7.27, 7.86]]}}, "density": {"method": "The volume that VASP's r²SCAN+rVV10 gave after the learned potential's quench.", "known_error": "It was 4% from the measured density (root mean square) in 45 oxide glasses and dense films.", "g_per_cm3": 4.7}, "thermal_conductivity": {"method": "Calculated by the harmonic theory of Allen and Feldman, in r²SCAN+rVV10 without spin, by our plane-wave PAW DFT code. That relaxed the cell's atoms again at its volume, to 0.003 eV/Å, and found its force constants by perturbation theory, at 500 eV and Γ. They were interpolated to 4×4×4 wavevectors, with the long-ranged forces of the Born charges. A mode's diffusivity sums its couplings to the others by the heat flux, and we gave that sum's delta function a Gaussian's standard deviation of 1 meV, which is four spacings of the lower half of the modes. The modes have Bose–Einstein statistics, and the structure is frozen at every temperature. Anharmonicity, the long free paths of sound waves, any electrons' heat and a film's interfaces are left out.", "known_error": "It usually reads low, and it failed its check on films. For about 55 bulk oxide glasses at room temperature, it gave a median 0.8 of the measured value, and 0.65 to 1.1 for eight in ten. About a quarter of those were measured as diffusivities, which we multiplied by our own heat capacities. For 19 oxide and nitride films the median was 0.8 too, but that range was 0.5 to 1.6, and it predicted the changes between one laboratory's films no better than assuming none. In–Zn and In–Ga–Zn oxides read 0.45 to 0.75, and no oxide of Hf or Zr could be checked. Other temperatures are nearly unchecked, and the cold values can be much lower still, as Si₃N₄'s was at 100 K.", "at_300_k_w_per_m_k": 0.579, "along_x_y_and_z_at_300_k_w_per_m_k": [0.559, 0.651, 0.525], "by_temperature_w_per_m_k": {"100 K": 0.345, "150 K": 0.443, "200 K": 0.506, "250 K": 0.548, "300 K": 0.579, "400 K": 0.618, "500 K": 0.641, "600 K": 0.656}}, "dielectric_response": {"method": "Perturbation theory in r²SCAN+rVV10 by our DFT code, on a shifted 2×2×2 mesh, with the ions' part from the harmonic modes at Γ. One soft mode can dominate that part in a cell.", "known_error": "These weren't themselves checked against measurements. In 356 oxide cells both constants were a median 2% above those of a method in VASP, whose static constant erred by about 25% against measured oxides. That one was 1.6 to 1.8 times too high for five of nine films with much La or Zr, and only 0.4 to 0.6 of the four highest measured constants, those of Nb₂O₅, SrTa₂O₆, LaLuO₃ and a bismuth borate.", "electronic_dielectric_constant": 3.59, "static_dielectric_constant": 14.6, "mean_born_charges_e": {"La": 4.26, "O": -2.05, "Si": 3.59, "Te": 4.03}}, "run_times": ["r²SCAN+rVV10 relaxation, perturbation theory with a field and Allen–Feldman sums in our DFT code (102 atoms): 763 s on 16 vCPUs (AMD EPYC)."]}